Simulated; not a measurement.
{"formula": "SrCaGa2Sn2", "space_group": "P6_3/mmc", "property": "Bader charges", "method": {"name": "r²SCAN, with Bader's analysis of the density", "program": "our DFT code", "known_error": "In our tests on over 100 crystals, our DFT code's and VASP's mean charges of an element differed by 0.01 e in the median, and by about 0.3 e at most, in perchlorates, where our DFT code's match a calculation with all the electrons."}, "notes": ["A Bader charge is not an oxidation state: in a salt it's usually smaller, and in an alloy it also counts how the atoms share the space.", "Our own script averages the atoms' charges, and gives any maximum of the density on a bond between two like atoms of a non-metal or metalloid to those atoms.", "Electrons between the atoms, as in an electride, count as an atom's unless the density has a maximum there.", "The values leave out spin–orbit coupling."], "structure": {"cell": {"a": 4.511, "c": 18.323}, "sites": [["Sr", "2a", 0, 0, 0], ["Ca", "2b", 0, 0, 0.25], ["Ga", "4f", "1/3", "2/3", 0.1703], ["Sn", "4f", "1/3", "2/3", 0.6207]], "relaxed_in": "r²SCAN", "starting_structure": "a calculated one from the Open Quantum Materials Database"}, "values": {"mean_charges_e": {"Sr": 1.39, "Ca": 1.33, "Ga": -0.48, "Sn": -0.89}, "mean_basin_volumes_Å3": {"Sr": 21.9, "Ca": 14.2, "Ga": 24.0, "Sn": 38.7}}, "ground_state": {"method": "r²SCAN", "program": "our DFT code", "energy_above_hull_meV_per_atom": 0, "magnetic_order": "none"}, "run_times": {"this_property": ["Our DFT code, r²SCAN single point with Bader charges (12 atoms, 363 k-points): 28 s on 4 vCPUs (AMD EPYC)."]}}